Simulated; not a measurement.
{"formula": "MnNi14Al", "space_group": "P4/mmm", "property": "magnetic moments under pressure", "method": {"name": "r²SCAN, from cells of slightly less and more volume with the shape and atoms relaxed, at 0 K", "program": "dft", "known_error": "In our tests of r²SCAN on three strongly magnetic metals, the net moment's fall with pressure was within 12% of the measured one in two of them, but three times too small in YFe₂, and in 29 crystals whose d ln m/d ln V was 1 or more, another meta-GGA found no magnetic order in half, and typically differed by a factor of two in the rest."}, "notes": ["The remaining notes are on the crystal's structure and ground state.", "r²SCAN can give a metal moments that are too large, or that the real one lacks, and can choose the wrong order."], "caution": "Some of these results are doubtful; see the notes after them.", "values": {"log_moment_slope_with_log_volume": 1.03, "hydrostatic_bulk_modulus_GPa": 200}, "structure": {"cell": {"a": 4.96, "c": 7.032}, "sites": [["Mn", "1a", 0, 0, 0], ["Ni", "1b", 0, 0, 0.5], ["Ni", "1d", 0.5, 0.5, 0.5], ["Ni", "2e", 0, 0.5, 0.5], ["Ni", "2f", 0, 0.5, 0], ["Ni", "8r", 0.2506, 0.2506, 0.2555], ["Al", "1c", 0.5, 0.5, 0]], "relaxed_in": "r²SCAN", "starting_structure": "a calculated one from the Alexandria database"}, "ground_state": {"method": "r²SCAN", "program": "dft", "energy_above_hull_meV_per_atom": 23, "magnetic_order": "ferromagnetic"}, "notes_on_the_results": {"notes": ["With 2% less and more volume (steps of 0.02 in ln V), and the shape and atoms relaxed, in the same magnetic order, the pressure changes by +4.19 and −3.82 GPa, which is a bulk modulus of 200 GPa. Each 1% of volume changes a by 0.35% and c by 0.31%.", "The integral of the spin density's size, which is 0.94 μB per atom, changes by −2.13% when squeezed and by +2.00% when stretched, so d ln m/d ln V is 1.03. The net moment changes by −0.254 and +0.233 μB per formula unit.", "Its elastic constants didn't settle whether the structure is mechanically stable, and these results are for it with its symmetry kept."]}, "run_times": {"this_property": ["r²SCAN relaxation in a fixed cell, 7 runs (16 atoms, 490 k-points, spin-polarised): from 13 s (1 step) to 78 s (3 steps) on 16 vCPUs, summing to 4.2 min."]}}